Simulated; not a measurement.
{"material": "amorphous P₀.₉B₀.₁O₂.₄ on Ge", "family": "amorphous insulators on silicon, germanium and other cubic channels", "design": {"channel": "Ge", "host": "P", "guest": "B", "share": 0.1, "nitrogen": 0}, "what": "one periodic stack of amorphous P₀.₉B₀.₁O₂.₄ and Ge(001), with two interfaces", "formula": "B4Ge88O112P36", "method": "A stack is periodic, with two abrupt interfaces on Ge(001), and has no native oxide, interlayer, hydrogen or fixed charge. The insulator has just enough extra anions to take the electrons of the faces' cut bonds. The insulator was melted and quenched between the faces by the learned potential PET-MAD, with every mass set to 25 u, under restraints that keep the channel whole, its back bonds free of anions, the anions apart and the film unpolarised. Then r²SCAN relaxed it for up to about eight steps at one k-point, with the channel's inner planes held, and lined up the two sides by the potentials at their atoms. The insulator's edges are medians over 5 cells of the glass alone, which PET-MAD quenched and r²SCAN relaxed. They are from PBE0 with 1/ε∞ of exact exchange, in one snapshot of PET-MAD's zero-point and 300 K vibrations. The channel's edges are HSE06's at r²SCAN's lattice, with the valence edge raised as spin–orbit coupling raises r²SCAN's. The code is our DFT code, but for the channel's lattice and spin–orbit shift and the glass's ε∞, which are VASP's.", "check_against_measurements": {"summary": "This method failed its check, against internal photoemission from one group on 12 channels and photoemission from seven groups on silicon. Between channels, a change in the insulator's conduction edge over the channel's valence edge was 0.68 eV off (root mean square), where 0.5 was allowed and predicting no change gives 0.70. A change of insulator was 0.69 eV off for electrons, against 0.64, and 0.87 for holes, against 0.92. Without silica, both were about twice as far off as predicting no change. Against internal photoemission, the conduction edges of insulators other than silica lay 0.5 eV too low on silicon, on average, and 0.5 eV too high on germanium. Barriers for holes were 0.7 eV too high on average, and Al₂O₃'s and HfO₂'s on silicon 0.9 to 2.3 eV too high. Nine of the alloy channels weren't compared, SiGe among them. The channel's gap, which the barrier for electrons subtracts, is unchecked, as are the density, the permittivity and the bonds.", "properties": {}}, "caveats": ["The potential feels no long-range field, and it sets where the ions near the interface end up, and so the interface's dipole. Melting eight pairs again in r²SCAN moved their mean barriers by up to 0.7 eV, and the standard errors leave that out.", "A stack has a gap if r²SCAN gives it over 0.3 eV at its one k-point. The others are averaged in, and the mean is unsound if they are the majority.", "By our own rule, a cell is partly crystallised if its cations' strongest Bragg peak is over half a perfect crystal's. Glassy ones have 0.15 to 0.4 of it, and some lie between.", "The hybrid's gaps of these glasses can miss those of real films by about 2 eV either way. Silica's is 9.9 eV against a measured 8.9 (Afanas'ev and Stesmans, 2000)."], "this_stack": {"electron_barrier_ev": 3.506, "hole_barrier_ev": 5.504, "r2scan_gap_at_one_k_point_ev": 0.505}, "mean_of_all_stacks": {"electron_barrier_ev": 4.708, "hole_barrier_ev": 4.3, "percent_with_a_gap": 60.0}, "partly_crystallised": false, "strongest_bragg_peak_of_the_cations": 0.231, "mean_atom_of_the_channel_faces": {"bonds_to_insulator_anions": 2.062, "bonds_to_insulator_cations": 0.0, "bonds_along_the_face": 0.0, "share_with_under_four_bonds": 0.0}, "largest_force_left_ev_angstrom": 0.171, "quench_ps": 13.8, "structure_from_learned_potential": {"lattice_angstrom": [[11.361, 0.0, 0.0], [0.0, 11.361, 0.0], [0.0, 0.0, 40.27]], "sites_fractional": [["Ge", 0.0323, 0.0496, 0.3541], ["Ge", 0.2463, 0.2428, 0.3465], ["Ge", 0.9863, 0.4809, 0.3483], ["Ge", 0.2686, 0.7816, 0.3548], ["Ge", 0.4776, 0.9861, 0.3511], ["Ge", 0.7645, 0.2945, 0.3503], ["Ge", 0.3856, 0.48, 0.3713], ["Ge", 0.7544, 0.741, 0.3506], ["Ge", 0.1215, 0.3703, 0.3137], ["Ge", 0.3783, 0.1234, 0.3138], ["Ge", 0.1249, 0.8883, 0.32], ["Ge", 0.3679, 0.6202, 0.3222], ["Ge", 0.6044, 0.4041, 0.3208], ["Ge", 0.8742, 0.1379, 0.3191], ["Ge", 0.6236, 0.8731, 0.3192], ["Ge", 0.8777, 0.6231, 0.3146], ["Ge", 0.9968, 0.2472, 0.2804], ["Ge", 0.2493, 0.9996, 0.2815], ["Ge", 0.0046, 0.7559, 0.2836], ["Ge", 0.2489, 0.502, 0.2827], ["Ge", 0.5096, 0.2563, 0.2832], ["Ge", 0.7515, 0.0016, 0.2843], ["Ge", 0.5001, 0.7443, 0.2844], ["Ge", 0.7459, 0.497, 0.2821], ["Ge", 0.125, 0.125, 0.2469], ["Ge", 0.375, 0.375, 0.2469], ["Ge", 0.125, 0.625, 0.2469], ["Ge", 0.375, 0.875, 0.2469], ["Ge", 0.625, 0.125, 0.2469], ["Ge", 0.875, 0.375, 0.2469], ["Ge", 0.625, 0.625, 0.2469], ["Ge", 0.875, 0.875, 0.2469], ["Ge", 0.0, 0.0, 0.2116], ["Ge", 0.25, 0.25, 0.2116], ["Ge", 0.0, 0.5, 0.2116], ["Ge", 0.25, 0.75, 0.2116], ["Ge", 0.5, 0.0, 0.2116], ["Ge", 0.75, 0.25, 0.2116], ["Ge", 0.5, 0.5, 0.2116], ["Ge", 0.75, 0.75, 0.2116], ["Ge", 0.125, 0.375, 0.1763], ["Ge", 0.375, 0.125, 0.1763], ["Ge", 0.125, 0.875, 0.1763], ["Ge", 0.375, 0.625, 0.1763], ["Ge", 0.625, 0.375, 0.1763], ["Ge", 0.875, 0.125, 0.1763], ["Ge", 0.625, 0.875, 0.1763], ["Ge", 0.875, 0.625, 0.1763], ["Ge", 0.0, 0.25, 0.1411], ["Ge", 0.25, 0.0, 0.1411], ["Ge", 0.0, 0.75, 0.1411], ["Ge", 0.25, 0.5, 0.1411], ["Ge", 0.5, 0.25, 0.1411], ["Ge", 0.75, 0.0, 0.1411], ["Ge", 0.5, 0.75, 0.1411], ["Ge", 0.75, 0.5, 0.1411], ["Ge", 0.125, 0.125, 0.1058], ["Ge", 0.375, 0.375, 0.1058], ["Ge", 0.125, 0.625, 0.1058], ["Ge", 0.375, 0.875, 0.1058], ["Ge", 0.625, 0.125, 0.1058], ["Ge", 0.875, 0.375, 0.1058], ["Ge", 0.625, 0.625, 0.1058], ["Ge", 0.875, 0.875, 0.1058], ["Ge", 0.0113, 0.9933, 0.0718], ["Ge", 0.248, 0.2526, 0.0697], ["Ge", 0.9987, 0.5013, 0.0684], ["Ge", 0.2652, 0.7396, 0.0734], ["Ge", 0.5053, 0.9933, 0.0691], ["Ge", 0.759, 0.2439, 0.0702], ["Ge", 0.5103, 0.4923, 0.0699], ["Ge", 0.7492, 0.7531, 0.0697], ["Ge", 0.1324, 0.3797, 0.0317], ["Ge", 0.3665, 0.1158, 0.0373], ["Ge", 0.1398, 0.8599, 0.0409], ["Ge", 0.394, 0.6276, 0.0372], ["Ge", 0.6342, 0.3663, 0.0336], ["Ge", 0.9163, 0.142, 0.0373], ["Ge", 0.6376, 0.8765, 0.0298], ["Ge", 0.8703, 0.6354, 0.0317], ["Ge", 0.0041, 0.2817, 0.9863], ["Ge", 0.224, 0.0026, 0.0033], ["Ge", 0.0361, 0.7316, 0.0032], ["Ge", 0.246, 0.5335, 0.0031], ["Ge", 0.4893, 0.2408, 0.003], ["Ge", 0.7935, 0.0109, 0.0057], ["Ge", 0.5017, 0.7532, 0.9962], ["Ge", 0.7784, 0.48, 0.9992], ["O", 0.7273, 0.2877, 0.9409], ["O", 0.5972, 0.3118, 0.8919], ["O", 0.0129, 0.4115, 0.4992], ["P", 0.8616, 0.93, 0.8599], ["P", 0.4879, 0.3966, 0.889], ["O", 0.5232, 0.4847, 0.3942], ["B", 0.7366, 0.0707, 0.8988], ["B", 0.2771, 0.902, 0.8905], ["O", 0.6284, 0.765, 0.7975], ["P", 0.8914, 0.0313, 0.7271], ["O", 0.7007, 0.1342, 0.6027], ["P", 0.8529, 0.9315, 0.4006], ["O", 0.3741, 0.3224, 0.9826], ["O", 0.2054, 0.3635, 0.935], ["B", 0.4219, 0.8959, 0.735], ["O", 0.8355, 0.8981, 0.4349], ["O", 0.1438, 0.1488, 0.3688], ["O", 0.7758, 0.189, 0.8876], ["P", 0.5636, 0.103, 0.7916], ["O", 0.1979, 0.7288, 0.3921], ["O", 0.9294, 0.3167, 0.5543], ["O", 0.7336, 0.9068, 0.843], ["O", 0.7858, 0.7082, 0.6946], ["P", 0.6731, 0.172, 0.956], ["O", 0.5512, 0.1423, 0.555], ["O", 0.9564, 0.5796, 0.862], ["O", 0.7257, 0.1514, 0.9904], ["O", 0.8783, 0.9793, 0.9693], ["P", 0.8045, 0.1728, 0.6269], ["P", 0.2946, 0.1105, 0.8048], ["O", 0.3726, 0.8018, 0.9734], ["O", 0.3043, 0.6574, 0.9198], ["O", 0.1377, 0.8386, 0.7796], ["O", 0.0081, 0.2663, 0.9382], ["P", 0.5184, 0.6399, 0.8696], ["P", 0.2606, 0.1372, 0.8792], ["O", 0.225, 0.0037, 0.8797], ["O", 0.3764, 0.8846, 0.3697], ["O", 0.0451, 0.9893, 0.926], ["O", 0.0345, 0.8263, 0.9677], ["O", 0.8345, 0.3242, 0.4959], ["O", 0.8164, 0.4914, 0.5782], ["O", 0.4146, 0.3767, 0.8602], ["O", 0.6267, 0.0384, 0.8829], ["P", 0.7295, 0.1984, 0.6977], ["P", 0.2707, 0.8591, 0.786], ["O", 0.1861, 0.9279, 0.6878], ["O", 0.673, 0.6258, 0.3728], ["O", 0.7816, 0.661, 0.8329], ["O", 0.4355, 0.108, 0.8057], ["O", 0.0918, 0.5447, 0.3759], ["O", 0.8989, 0.0897, 0.6317], ["O", 0.6436, 0.0885, 0.7045], ["O", 0.7738, 0.1028, 0.5449], ["O", 0.5297, 0.0246, 0.6523], ["O", 0.6393, 0.09, 0.8237], ["O", 0.7497, 0.0134, 0.3848], ["O", 0.7709, 0.7533, 0.9308], ["O", 0.8294, 0.9865, 0.8931], ["P", 0.6153, 0.9798, 0.8493], ["P", 0.9114, 0.6916, 0.8436], ["O", 0.7672, 0.7472, 0.9951], ["B", 0.831, 0.001, 0.5499], ["P", 0.6727, 0.6342, 0.8091], ["P", 0.6062, 0.8401, 0.7664], ["O", 0.3628, 0.8951, 0.9144], ["O", 0.3676, 0.1653, 0.8972], ["O", 0.0301, 0.5986, 0.9224], ["P", 0.6595, 0.1076, 0.4017], ["O", 0.8777, 0.3898, 0.3681], ["P", 0.0101, 0.9587, 0.9597], ["O", 0.1442, 0.2073, 0.8905], ["O", 0.2449, 0.1717, 0.7767], ["O", 0.8452, 0.2981, 0.6111], ["O", 0.7015, 0.3071, 0.7139], ["O", 0.9511, 0.7663, 0.7546], ["P", 0.1686, 0.5997, 0.4049], ["P", 0.8202, 0.3651, 0.5776], ["O", 0.9903, 0.7294, 0.8162], ["O", 0.8956, 0.7928, 0.8691], ["O", 0.7057, 0.228, 0.3875], ["O", 0.5853, 0.6963, 0.9631], ["O", 0.5954, 0.1887, 0.767], ["O", 0.7578, 0.5601, 0.9618], ["P", 0.955, 0.2895, 0.5175], ["O", 0.2898, 0.533, 0.403], ["P", 0.7543, 0.823, 0.7062], ["P", 0.4271, 0.4264, 0.9612], ["O", 0.5779, 0.967, 0.7764], ["O", 0.8485, 0.0327, 0.7608], ["P", 0.2761, 0.6717, 0.8851], ["O", 0.8558, 0.8299, 0.3736], ["P", 0.6701, 0.1641, 0.5651], ["O", 0.2608, 0.1628, 0.84], ["O", 0.2888, 0.9971, 0.9628], ["O", 0.7997, 0.414, 0.8918], ["P", 0.6043, 0.5883, 0.4047], ["P", 0.3936, 0.9164, 0.9518], ["P", 0.7265, 0.6966, 0.9607], ["O", 0.5063, 0.9198, 0.8411], ["O", 0.4586, 0.972, 0.7109], ["O", 0.6521, 0.1061, 0.4376], ["O", 0.3194, 0.9129, 0.7512], ["O", 0.5658, 0.7445, 0.8847], ["O", 0.8379, 0.5493, 0.4751], ["O", 0.3817, 0.6354, 0.8608], ["O", 0.3479, 0.3293, 0.3707], ["O", 0.8476, 0.925, 0.7038], ["O", 0.4243, 0.389, 0.9236], ["P", 0.1103, 0.312, 0.9158], ["P", 0.564, 0.9937, 0.6857], ["O", 0.1704, 0.5918, 0.8713], ["O", 0.9697, 0.0013, 0.393], ["O", 0.8556, 0.1419, 0.7047], ["O", 0.8873, 0.3808, 0.9867], ["O", 0.058, 0.407, 0.8885], ["O", 0.0785, 0.0394, 0.9871], ["O", 0.56, 0.6809, 0.4261], ["O", 0.3444, 0.7672, 0.7997], ["O", 0.7048, 0.5047, 0.4251], ["O", 0.542, 0.0776, 0.3826], ["P", 0.0493, 0.7231, 0.7744], ["O", 0.3359, 0.524, 0.9664], ["O", 0.9044, 0.413, 0.4386], ["O", 0.5454, 0.5253, 0.8908], ["O", 0.7097, 0.3004, 0.5621], ["O", 0.0145, 0.1811, 0.51], ["P", 0.1194, 0.0359, 0.6917], ["O", 0.7067, 0.0711, 0.9339], ["O", 0.5481, 0.4523, 0.9725], ["O", 0.9486, 0.9822, 0.8382], ["O", 0.4991, 0.8033, 0.7455], ["O", 0.8874, 0.6321, 0.4136], ["O", 0.1406, 0.6315, 0.9882], ["O", 0.8848, 0.9117, 0.5556], ["O", 0.6934, 0.5538, 0.7822], ["O", 0.5719, 0.6029, 0.8341], ["P", 0.0537, 0.5468, 0.8904], ["P", 0.7353, 0.3091, 0.9007], ["O", 0.6401, 0.876, 0.6886], ["O", 0.1161, 0.6142, 0.7745], ["O", 0.2648, 0.9751, 0.8087], ["O", 0.0283, 0.025, 0.7221], ["O", 0.2411, 0.8006, 0.8742], ["O", 0.5421, 0.1938, 0.9618], ["O", 0.5136, 0.9584, 0.9583], ["P", 0.8323, 0.5408, 0.4328], ["O", 0.7312, 0.2119, 0.658], ["P", 0.9004, 0.4275, 0.4773], ["O", 0.1159, 0.5919, 0.4379], ["O", 0.7179, 0.8304, 0.7454], ["O", 0.1194, 0.1506, 0.676]]}, "structure_after_r2scan": {"lattice_angstrom": [[11.361, 0.0, 0.0], [0.0, 11.361, 0.0], [0.0, 0.0, 40.27]], "sites_fractional": [["Ge", 0.0276, 0.0469, 0.3528], ["Ge", 0.2378, 0.2434, 0.3464], ["Ge", 0.9784, 0.4773, 0.3485], ["Ge", 0.2596, 0.7795, 0.353], ["Ge", 0.4716, 0.9814, 0.3521], ["Ge", 0.7563, 0.2937, 0.3475], ["Ge", 0.3706, 0.4807, 0.3719], ["Ge", 0.7461, 0.7403, 0.3488], ["Ge", 0.114, 0.37, 0.3133], ["Ge", 0.3777, 0.1266, 0.3154], ["Ge", 0.1221, 0.8895, 0.3185], ["Ge", 0.3599, 0.6169, 0.3222], ["Ge", 0.6007, 0.4085, 0.3195], ["Ge", 0.8693, 0.1361, 0.3189], ["Ge", 0.6165, 0.873, 0.3186], ["Ge", 0.8746, 0.623, 0.3149], ["Ge", 0.9932, 0.2436, 0.2798], ["Ge", 0.2512, 0.0014, 0.2813], ["Ge", 0.003, 0.7545, 0.2828], ["Ge", 0.2452, 0.499, 0.2821], ["Ge", 0.5096, 0.2567, 0.2827], ["Ge", 0.7489, 0.9997, 0.2837], ["Ge", 0.4952, 0.741, 0.2841], ["Ge", 0.7455, 0.4957, 0.2812], ["Ge", 0.125, 0.125, 0.2469], ["Ge", 0.375, 0.375, 0.2469], ["Ge", 0.125, 0.625, 0.2469], ["Ge", 0.375, 0.875, 0.2469], ["Ge", 0.625, 0.125, 0.2469], ["Ge", 0.875, 0.375, 0.2469], ["Ge", 0.625, 0.625, 0.2469], ["Ge", 0.875, 0.875, 0.2469], ["Ge", 0.0, 0.0, 0.2116], ["Ge", 0.25, 0.25, 0.2116], ["Ge", 0.0, 0.5, 0.2116], ["Ge", 0.25, 0.75, 0.2116], ["Ge", 0.5, 0.0, 0.2116], ["Ge", 0.75, 0.25, 0.2116], ["Ge", 0.5, 0.5, 0.2116], ["Ge", 0.75, 0.75, 0.2116], ["Ge", 0.125, 0.375, 0.1763], ["Ge", 0.375, 0.125, 0.1763], ["Ge", 0.125, 0.875, 0.1763], ["Ge", 0.375, 0.625, 0.1763], ["Ge", 0.625, 0.375, 0.1763], ["Ge", 0.875, 0.125, 0.1763], ["Ge", 0.625, 0.875, 0.1763], ["Ge", 0.875, 0.625, 0.1763], ["Ge", 0.0, 0.25, 0.1411], ["Ge", 0.25, 0.0, 0.1411], ["Ge", 0.0, 0.75, 0.1411], ["Ge", 0.25, 0.5, 0.1411], ["Ge", 0.5, 0.25, 0.1411], ["Ge", 0.75, 0.0, 0.1411], ["Ge", 0.5, 0.75, 0.1411], ["Ge", 0.75, 0.5, 0.1411], ["Ge", 0.125, 0.125, 0.1058], ["Ge", 0.375, 0.375, 0.1058], ["Ge", 0.125, 0.625, 0.1058], ["Ge", 0.375, 0.875, 0.1058], ["Ge", 0.625, 0.125, 0.1058], ["Ge", 0.875, 0.375, 0.1058], ["Ge", 0.625, 0.625, 0.1058], ["Ge", 0.875, 0.875, 0.1058], ["Ge", 0.0068, 0.9987, 0.0716], ["Ge", 0.2457, 0.252, 0.0699], ["Ge", 0.9995, 0.4973, 0.0695], ["Ge", 0.2606, 0.7434, 0.0733], ["Ge", 0.5074, 0.9871, 0.0683], ["Ge", 0.7527, 0.2501, 0.07], ["Ge", 0.506, 0.4946, 0.0697], ["Ge", 0.7463, 0.7544, 0.0688], ["Ge", 0.1257, 0.3756, 0.0312], ["Ge", 0.3562, 0.1058, 0.0385], ["Ge", 0.1298, 0.86, 0.0408], ["Ge", 0.384, 0.6272, 0.0366], ["Ge", 0.6255, 0.3677, 0.0322], ["Ge", 0.901, 0.1407, 0.0365], ["Ge", 0.6374, 0.8657, 0.0234], ["Ge", 0.8702, 0.623, 0.0359], ["Ge", 0.9819, 0.2821, 0.9901], ["Ge", 0.2112, 0.9998, 0.0023], ["Ge", 0.0206, 0.7297, 0.0054], ["Ge", 0.2297, 0.5358, 0.0045], ["Ge", 0.4765, 0.2342, 0.0059], ["Ge", 0.779, 0.0198, 0.0029], ["Ge", 0.4789, 0.7539, 0.9944], ["Ge", 0.7675, 0.4866, 0.9993], ["O", 0.6749, 0.2896, 0.9343], ["O", 0.5451, 0.3019, 0.8835], ["O", 0.9894, 0.4046, 0.5], ["P", 0.8166, 0.9199, 0.8552], ["P", 0.4358, 0.3859, 0.8902], ["O", 0.513, 0.4856, 0.393], ["B", 0.6996, 0.0668, 0.8953], ["B", 0.2244, 0.8886, 0.8898], ["O", 0.5757, 0.7501, 0.797], ["P", 0.8182, 0.0267, 0.7255], ["O", 0.7099, 0.066, 0.5951], ["P", 0.8503, 0.9277, 0.399], ["O", 0.3585, 0.3158, 0.9861], ["O", 0.1867, 0.3591, 0.9292], ["B", 0.36, 0.8753, 0.7352], ["O", 0.8306, 0.8929, 0.4331], ["O", 0.1374, 0.146, 0.3679], ["O", 0.7304, 0.1852, 0.8824], ["P", 0.5109, 0.0892, 0.789], ["O", 0.1744, 0.7269, 0.3881], ["O", 0.8973, 0.3245, 0.555], ["O", 0.6857, 0.8987, 0.8401], ["O", 0.7363, 0.6996, 0.692], ["P", 0.6484, 0.1708, 0.9533], ["O", 0.5313, 0.0911, 0.556], ["O", 0.9095, 0.5693, 0.8641], ["O", 0.7243, 0.1639, 0.9845], ["O", 0.8618, 0.9835, 0.9665], ["P", 0.7802, 0.1223, 0.6252], ["P", 0.2405, 0.0965, 0.8034], ["O", 0.3472, 0.8082, 0.9733], ["O", 0.2703, 0.6399, 0.9175], ["O", 0.0722, 0.836, 0.7799], ["O", 0.995, 0.254, 0.9423], ["P", 0.4722, 0.6261, 0.867], ["P", 0.2169, 0.1226, 0.8778], ["O", 0.1792, 0.9902, 0.8764], ["O", 0.3676, 0.8797, 0.3689], ["O", 0.0313, 0.9706, 0.9253], ["O", 0.0061, 0.8194, 0.9693], ["O", 0.8055, 0.332, 0.4967], ["O", 0.7514, 0.4455, 0.5886], ["O", 0.3404, 0.3733, 0.8667], ["O", 0.5874, 0.0305, 0.8811], ["P", 0.6557, 0.1772, 0.6885], ["P", 0.2067, 0.8456, 0.7857], ["O", 0.1411, 0.9839, 0.6889], ["O", 0.6662, 0.6235, 0.3716], ["O", 0.7366, 0.646, 0.8313], ["O", 0.3816, 0.0956, 0.8016], ["O", 0.0905, 0.524, 0.3774], ["O", 0.8714, 0.0494, 0.6393], ["O", 0.5722, 0.069, 0.6981], ["O", 0.7439, 0.0642, 0.5343], ["O", 0.4522, 0.986, 0.6492], ["O", 0.5862, 0.0806, 0.8211], ["O", 0.751, 0.0146, 0.3834], ["O", 0.7394, 0.7478, 0.9269], ["O", 0.7944, 0.9851, 0.8877], ["P", 0.5683, 0.9716, 0.8479], ["P", 0.8654, 0.6755, 0.8434], ["O", 0.7365, 0.7606, 0.9912], ["B", 0.8029, 0.9623, 0.5325], ["P", 0.6269, 0.6192, 0.8077], ["P", 0.5483, 0.8235, 0.766], ["O", 0.3071, 0.8804, 0.9139], ["O", 0.3271, 0.1455, 0.8947], ["O", 0.9947, 0.5904, 0.9233], ["P", 0.6564, 0.1033, 0.4005], ["O", 0.8691, 0.3844, 0.3677], ["P", 0.9928, 0.9514, 0.9594], ["O", 0.1044, 0.1962, 0.8898], ["O", 0.1848, 0.1539, 0.7756], ["O", 0.828, 0.2434, 0.6093], ["O", 0.6169, 0.2933, 0.6972], ["O", 0.8747, 0.7712, 0.7598], ["P", 0.1578, 0.6006, 0.4043], ["P", 0.7848, 0.3273, 0.5803], ["O", 0.9502, 0.6967, 0.8157], ["O", 0.8486, 0.7835, 0.8662], ["O", 0.6784, 0.2206, 0.3812], ["O", 0.5572, 0.6932, 0.9606], ["O", 0.5444, 0.1718, 0.7636], ["O", 0.7368, 0.5651, 0.9623], ["P", 0.9235, 0.289, 0.5184], ["O", 0.285, 0.5456, 0.4043], ["P", 0.6935, 0.8096, 0.7045], ["P", 0.4049, 0.4203, 0.9644], ["O", 0.5238, 0.9518, 0.7748], ["O", 0.7755, 0.0248, 0.7591], ["P", 0.2323, 0.6576, 0.8837], ["O", 0.8502, 0.8268, 0.372], ["P", 0.6543, 0.1131, 0.5611], ["O", 0.2147, 0.1518, 0.8384], ["O", 0.2786, 0.0083, 0.962], ["O", 0.7418, 0.4108, 0.8841], ["P", 0.5906, 0.5923, 0.4025], ["P", 0.3656, 0.9139, 0.9479], ["P", 0.6977, 0.6986, 0.9582], ["O", 0.4578, 0.9127, 0.8408], ["O", 0.3963, 0.948, 0.7102], ["O", 0.666, 0.1153, 0.4363], ["O", 0.2566, 0.8945, 0.7505], ["O", 0.5274, 0.731, 0.8797], ["O", 0.8287, 0.5553, 0.4744], ["O", 0.3361, 0.6283, 0.8576], ["O", 0.3291, 0.3308, 0.3735], ["O", 0.7778, 0.9193, 0.7022], ["O", 0.4144, 0.368, 0.9279], ["P", 0.0822, 0.3025, 0.9161], ["P", 0.4932, 0.9664, 0.6826], ["O", 0.1265, 0.5753, 0.8707], ["O", 0.9689, 0.9939, 0.3919], ["O", 0.7782, 0.1362, 0.7034], ["O", 0.8726, 0.3868, 0.9834], ["O", 0.0116, 0.3947, 0.8905], ["O", 0.0629, 0.0322, 0.986], ["O", 0.5417, 0.6892, 0.4215], ["O", 0.2737, 0.7484, 0.7991], ["O", 0.6884, 0.5145, 0.4262], ["O", 0.5358, 0.0518, 0.388], ["P", 0.9835, 0.7219, 0.7733], ["O", 0.3062, 0.511, 0.9658], ["O", 0.8825, 0.4088, 0.4393], ["O", 0.4927, 0.5153, 0.8898], ["O", 0.69, 0.2501, 0.5613], ["O", 0.9739, 0.1752, 0.5123], ["P", 0.0531, 0.0737, 0.6948], ["O", 0.6815, 0.0704, 0.9307], ["O", 0.5219, 0.4585, 0.9759], ["O", 0.9018, 0.9617, 0.8313], ["O", 0.4375, 0.7856, 0.7469], ["O", 0.8803, 0.6231, 0.4106], ["O", 0.1223, 0.6296, 0.9886], ["O", 0.8566, 0.8709, 0.5329], ["O", 0.6495, 0.545, 0.7796], ["O", 0.5272, 0.5798, 0.832], ["P", 0.0118, 0.5344, 0.8916], ["P", 0.682, 0.3042, 0.8941], ["O", 0.576, 0.8535, 0.6867], ["O", 0.0521, 0.62, 0.7634], ["O", 0.2137, 0.9612, 0.8082], ["O", 0.955, 0.0256, 0.72], ["O", 0.1885, 0.7851, 0.874], ["O", 0.521, 0.174, 0.9649], ["O", 0.4899, 0.9447, 0.9457], ["P", 0.8191, 0.5411, 0.4315], ["O", 0.677, 0.1608, 0.649], ["P", 0.8787, 0.4293, 0.4775], ["O", 0.1041, 0.6001, 0.4372], ["O", 0.6548, 0.8112, 0.7431], ["O", 0.0362, 0.1948, 0.6848]]}, "definitions": "The barrier for holes is the channel's valence edge less the insulator's, and that for electrons is the insulator's conduction edge less the channel's. By our own rule, the glass's valence edge passes over one filled level for every 20 anions, which in oxides usually puts it 0.2 to 0.7 eV under the highest, and with nitrogen can put it further. Its conduction edge passes over up to as many empty levels that are spread over fewer than ten atoms.", "run_times": ["r²SCAN and HSE06 on the channel's crystal in our DFT code (8 atoms): 44 s on 16 vCPUs (Intel Xeon).", "melt, quench and vibrations of the glass with PET-MAD, 6 runs (109 atoms): 2,769 to 3,545 s each on 4 vCPUs (AMD EPYC).", "r²SCAN relaxation of the glass in our DFT code, 5 runs (109 atoms): 585 to 1,845 s each on 16 vCPUs (AMD EPYC, Intel Xeon).", "levels of the glass in our DFT code, once with HSE06 and twice with dielectric-dependent PBE0, 5 runs (109 atoms): 256 to 562 s each on 16 vCPUs (AMD EPYC, Intel Xeon).", "r²SCAN relaxation of the glass in our DFT code, with no result: 3,229 s on 16 vCPUs (Intel Xeon).", "melt and quench of the insulator on the channel with PET-MAD, 10 runs (240 atoms): 537 to 1,461 s each on 16 vCPUs (AMD EPYC, Intel Xeon).", "r²SCAN relaxation of the stack in our DFT code, 10 runs (240 atoms): 346 to 1,359 s each on 16 vCPUs (AMD EPYC, Intel Xeon)."]}